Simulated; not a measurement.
{"formula": "Ir3S8", "space_group": "R-3", "property": "a calculation that gave no result", "of": {"calculation": "the phonons' Boltzmann equation", "settings": {"functional": "r2SCAN", "temperature": 300, "grain": 100}}, "method": {"name": "the phonons' Boltzmann equation, for the crystal as relaxed in r²SCAN", "program": "dft"}, "notes": ["The remaining notes are on the crystal's structure and ground state.", "The ground state's two gaps alone don't show whether spin–orbit coupling has inverted the bands.", "r²SCAN can choose the wrong magnetic order, or give one to a crystal that really has none."], "caution": "The crystal's structure or ground state is in some doubt; see the notes after the results.", "structure": {"cell": {"a": 7.993, "c": 9.965}, "sites": [["Ir", "9d", 0.5, 0, 0.5], ["S", "6c", 0, 0, 0.129], ["S", "18f", 0.0207, 0.2641, 0.3678]], "relaxed_in": "r²SCAN", "starting_structure": "a calculated one from the Materials Project"}, "ground_state": {"method": "r²SCAN", "program": "dft", "energy_above_hull_meV_per_atom": 0, "magnetic_order": "antiferromagnetic"}, "notes_on_the_results": {"notes": ["The conductivity isn't settled, since in 2 of the first 2 pairs of displaced supercells the electrons settled with other magnetic moments than the crystal's at rest. The supercells have other k-points and another smearing than the ground state, which can change a metal's moments too.", "The remaining notes are on the crystal's structure and ground state.", "Learned potentials relaxed some other structures of this formula and put them higher, and DFT didn't calculate them, so one may still be lower.", "In r²SCAN, a gap as narrow as this crystal's is often half the real one, or less."]}, "run_times": {"this_calculation": ["Drawing of randomly displaced supercells: 2 s on 4 vCPUs (AMD EPYC).", "r²SCAN single point, 2 runs (110 atoms, 12 k-points, spin-polarised): 6 to 7 s each on one H100 GPU.", "r²SCAN single point, 2 runs (66 atoms, 18 k-points, spin-polarised): 3.7 to 4.5 min each on 4 vCPUs (AMD EPYC).", "Together these used 33 vCPU-minutes and 13 s of an H100."]}}